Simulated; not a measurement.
{"formula": "YNi5Ge3", "space_group": "Pnma", "property": "Bader charges", "method": {"name": "r²SCAN, with Bader's analysis of the density", "program": "our DFT code", "known_error": "In our tests on over 100 crystals, our DFT code's and VASP's mean charges of an element differed by 0.01 e in the median, and by about 0.3 e at most, in perchlorates, where our DFT code's match a calculation with all the electrons."}, "notes": ["Sites are numbered by element in the order of the structure's list, and are given only where an element's atoms differ by 0.05 e or more.", "A Bader charge is not an oxidation state: in a salt it's usually smaller, and in an alloy it also counts how the atoms share the space.", "Our own script averages the atoms' charges, and gives any maximum of the density on a bond between two like atoms of a non-metal or metalloid to those atoms.", "Electrons between the atoms, as in an electride, count as an atom's unless the density has a maximum there."], "values": {"mean_charges_e": {"Y": 1.72, "Ni": -0.21, "Ge": -0.23}, "charges_of_unlike_sites_e": {"Ni1": -0.2, "Ni2": -0.04, "Ni3": -0.35, "Ni4": -0.27, "Ni5": -0.19, "Ge1": -0.26, "Ge2": -0.19, "Ge3": -0.23}, "mean_basin_volumes_Å3": {"Y": 14.3, "Ni": 12.6, "Ge": 15.3}}, "structure": {"cell": {"a": 18.941, "b": 3.833, "c": 6.782}, "sites": [["Y", "4c", 0.1449, 0.25, 0.1213], ["Ni", "4c", 0.0134, 0.25, 0.3837], ["Ni", "4c", 0.1124, 0.25, 0.6433], ["Ni", "4c", 0.2922, 0.25, 0.9269], ["Ni", "4c", 0.3002, 0.25, 0.311], ["Ni", "4c", 0.4955, 0.25, 0.6346], ["Ge", "4c", 0.2364, 0.25, 0.618], ["Ge", "4c", 0.4136, 0.25, 0.9103], ["Ge", "4c", 0.4251, 0.25, 0.3506]], "relaxed_in": "r²SCAN", "starting_structure": "a calculated one from the Materials Project"}, "ground_state": {"method": "r²SCAN", "program": "our DFT code", "energy_above_hull_meV_per_atom": 0, "magnetic_order": "none"}, "run_times": {"this_property": ["Our DFT code, r²SCAN single point with Bader charges (36 atoms, 180 k-points): 2.0 min on 16 vCPUs (AMD EPYC)."]}}